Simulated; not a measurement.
{"formula": "HfIrPt2", "space_group": "P4/mmm", "property": "plasma frequency and Fermi velocity", "method": {"name": "r²SCAN", "program": "The DFT code and BoltzTraP2 26.3.1", "known_error": "In our tests on 28 metals, its plasma frequencies missed the measured ones by 13% in the median and were mostly too high, most of all in the magnets Fe and FeSn, at 1.7 and 2.6 times the measured."}, "notes": ["BoltzTraP2 interpolated the bands from 720 irreducible k-points. The sums over the Fermi surface are at 300 K, without spin–orbit coupling. The plasma frequency is Drude's, unscreened. All electrons are taken to have one mean free path λ, which isn't calculated. Correlations that make electrons heavier are left out."], "values": {"plasma_frequency_eV": 4.58, "rms_fermi_velocity_1e5_m_per_s": 4.41, "resistivity_times_mean_free_path_1e-16_ohm_m2": 11.8, "lowest_plasma_frequency_eV": 4.34, "highest_plasma_frequency_eV": 5.02, "resistivity_times_mean_free_path_along_best_axis_1e-16_ohm_m2": 9.32, "resistivity_times_mean_free_path_along_worst_axis_1e-16_ohm_m2": 13.6}, "structure": {"cell": {"a": 3.951, "c": 4.04}, "sites": [["Hf", "1a", 0, 0, 0], ["Ir", "1c", 0.5, 0.5, 0], ["Pt", "2e", 0, 0.5, 0.5]], "relaxed_in": "r²SCAN", "starting_structure": "a calculated one from the Alexandria database"}, "ground_state": {"method": "r²SCAN", "program": "dft", "energy_above_hull_meV_per_atom": 26, "magnetic_order": "none"}, "notes_on_the_results": {"notes": ["The plasma frequency is 4.34 eV in the ab plane and 5.02 along c, with a root mean square of 4.58. On their own k-mesh, these sums have 0.65 states per eV and atom at the Fermi level.", "The resistivity times λ is 13.6 × 10⁻¹⁶ Ω m² in the ab plane and 9.32 along c, with a harmonic mean of 11.8."]}, "run_times": {"this_property": ["r²SCAN single point with band energies, 5 runs (4 atoms, 686 k-points): from 11 s (bands at 120 k-points) to 19 s (bands at 320 k-points) on 4 vCPUs (AMD EPYC), summing to 83 s.", "BoltzTraP2, band interpolation and Boltzmann transport, 3 runs (4 atoms, 7 bands): from 8 s (120 irreducible k-points) to 13 s (720 irreducible k-points) on 4 vCPUs (AMD EPYC), summing to 29 s.", "Together these used 7.5 vCPU-minutes."]}}